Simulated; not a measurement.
{"formula": "BaSbTe2F", "space_group": "P4/nmm", "property": "spin–orbit splittings at the band edges", "method": {"name": "r²SCAN with spin–orbit coupling", "program": "dft", "known_error": "In our tests on 11 semiconductors with no atom heavier than tellurium, r²SCAN's split-off energies were typically 5% under the measured ones (in Carrier and Wei, arXiv:cond-mat/0403409), while its gaps are usually too narrow, and its spin splittings have had only one test against measurement (Sakano et al., arXiv:1205.3005)."}, "notes": ["The bands, and so the gap, were made self-consistent with spin–orbit coupling, with no atom moved.", "The crystal has an inversion, which with time reversal keeps every level twofold, so no band's spins are split.", "Coordinates of k are in the reciprocal axes of the conventional cell.", "The remaining notes are on the crystal's structure and ground state.", "The ground state's two gaps alone don't show whether spin–orbit coupling has inverted the bands.", "Without spin–orbit coupling, a narrow gap in r²SCAN+rVV10 of a compound of Sb, Te, Hg or Tl can be too wide as well as too narrow.", "With spin–orbit coupling a gap in r²SCAN+rVV10 is usually too narrow, unless the bands are inverted, so it needn't be nearer the real one than the gap without."], "caution": "Some of these results are doubtful; see the notes after them.", "structure": {"origin_choice": 2, "cell": {"a": 4.387, "c": 15.736}, "sites": [["Ba", "2c", 0.25, 0.25, 0.0946], ["Sb", "2c", 0.25, 0.25, 0.6269], ["Te", "2c", 0.25, 0.25, 0.3991], ["Te", "2c", 0.25, 0.25, 0.8018], ["F", "2a", 0.75, 0.25, 0]], "relaxed_in": "r²SCAN+rVV10", "starting_structure": "a guess, made by putting other elements into a structure that a learned potential had relaxed, and scaling its cell"}, "values": {"r²SCAN_gap_without_the_coupling_eV": 0.2, "r²SCAN_gap_with_the_coupling_eV": 0.05, "valence_top_at": "near k = (0.48, 0, 0)", "conduction_bottom_at": "near k = (0.48, 0, 0.02)", "valence_spin_splitting_meV": 0, "valence_spin_splitting_coefficient_α_eV_Å": 0, "conduction_spin_splitting_meV": 0, "conduction_spin_splitting_coefficient_α_eV_Å": 0}, "ground_state": {"method": "r²SCAN+rVV10", "program": "dft", "energy_above_hull_meV_per_atom": 39, "magnetic_order": "none"}, "notes_on_the_results": {"notes": ["In so narrow a gap the coupling may have inverted the bands, which this calculation doesn't check.", "Without the coupling, neither edge is a threefold level that lies clear of the other bands, so no split-off energy is given."]}, "run_times": {"this_property": ["r²SCAN single point, 2 runs (10 atoms): 7 s (32 k-points) and 10 s (144 k-points) on 4 vCPUs (AMD EPYC).", "r²SCAN single point with band energies, 4 runs (10 atoms, 72 k-points): from 11 s (bands at 20 k-points) to 16 s (bands at 62 k-points) on 4 vCPUs (AMD EPYC), summing to 53 s.", "r²SCAN+SOC single point with band energies (10 atoms, 50 k-points, with a search for the band edges over many further k-points): 85 s on 16 vCPUs (AMD EPYC).", "Together these used 27 vCPU-minutes."]}}